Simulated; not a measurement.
{"formula": "Sr5Ge2N6", "space_group": "C2/c", "property": "point defect", "of": {"defect": "N on Ge's site"}, "method": {"name": "r²SCAN supercell at one k-point, searched from several starting structures in PBEsol, corrected for its size, and set against HSE06's band edges", "program": "VASP 6.6.1, with our DFT code for the band edges and the permittivity, and pydefect 0.10.1 for the correction", "known_error": "This sort of defect wasn't checked systematically, but donors' levels deeper than 0.1 eV were 0.4 eV from measured ones on average, and anion vacancies' 0.6 eV; formation energies were 0.5 eV off for Schottky and Frenkel pairs, nearly all in halides, and a like calculation of neutral oxygen vacancies was 0.8 eV off."}, "notes": ["Charges from +1 to −3 were calculated, in a supercell of 78 atoms whose images lie 10.4 Å apart. There, at one mean-value k-point, away from Γ, VASP relaxed 21 defect structures with PBEsol, and then, with r²SCAN, the best at each charge that the defect held. A relaxation stops, often at its first step in the second functional, once it is predicted to gain under 4 meV more in the first or 8 meV in the second, and that gain is counted. One that runs out of steps may have up to 50 meV left. The size correction (after Kumagai and Oba) uses a static permittivity of 17 to 37 by axis.", "The remaining notes are on the crystal's structure and ground state.", "The gap in r²SCAN is typically 20 to 30% too narrow, by our tests."], "caution": "Some of these results are doubtful; see the notes after them.", "values": {"host_band_gap_eV": 2.51, "stable_charges": null, "transition_levels": [{"charges": "+1/0", "above_valence_band_eV": null, "below_conduction_band_eV": null}, {"charges": "0/-1", "above_valence_band_eV": null, "below_conduction_band_eV": null}], "formation_energy_with_fermi_level_at_valence_band_top_eV": {"+1": 1.47, "0": null, "-1": 5.08, "-2": 7.79}, "formation_energy_with_fermi_level_in_mid_gap_eV": null, "growth_for_these_energies": {"chemical_potentials_from_elements_at_0_K_eV": {"N": -0.76, "Ge": -1.06}, "in_equilibrium_with": ["solid Sr₂GeN₂ from the Materials Project", "solid Sr₃GeN₃ from OQMD"]}, "unpaired_electrons": {"+1": 0, "0": 1, "-1": 0}}, "structure": {"cell": {"a": 10.381, "b": 6.556, "c": 13.561, "beta": 100.17}, "sites": [["Sr", "4e", 0, 0.1215, 0.25], ["Sr", "8f", 0.0581, 0.2344, 0.9968], ["Sr", "8f", 0.1553, 0.4122, 0.7155], ["Ge", "8f", 0.223, 0.3746, 0.4239], ["N", "8f", 0.0564, 0.4613, 0.373], ["N", "8f", 0.1484, 0.0435, 0.6483], ["N", "8f", 0.2169, 0.0744, 0.4364]], "relaxed_in": "r²SCAN", "starting_structure": "a calculated one from the Materials Project"}, "ground_state": {"method": "r²SCAN", "program": "our DFT code", "energy_above_hull_meV_per_atom": 0, "magnetic_order": "none"}, "notes_on_the_results": {"notes": ["Aligned by the mean electrostatic potential, HSE06's valence-band top lies 0.54 eV below r²SCAN's, and its conduction-band bottom 0.09 eV above r²SCAN's, whose gap is 1.87 eV with the supercell's settings. Unless it is said below, a deep level stays put while those edges move, so its depth changes by that edge's shift.", "At a charge of +1, it has 3 N at 1.36 Å, where Ge had 4 N at 1.84 to 1.98 Å (of which 1 N is now 3.11 Å away), and lies 0.5 Å off the site. At a charge of −1, it has 2 N at 1.32 to 1.34 Å, where Ge had 4 N at 1.84 to 1.98 Å (of which 2 N are now 2.95 to 3.23 Å away), and lies 1.0 Å off the site. At a charge of 0 the defect has the localised electron. 36% of its orbital is on one N, with 33% in all on three more N nearby. The first N's 3 bonds to N, of 1.36 Å, lengthen by 0.05 Å.", "By these energies the crystal can't form from N₂ at 1000 K and 1 bar (−1.03 eV for N), so the growth that needs the least of that gas is taken, whether or not it is the best.", "The following capture's numbers are only for information, and aren't settled, since the energy of one of its two charges isn't. At a charge of 0 the defect can capture a hole from the valence-band top, which frees 1.72 eV. The atoms then move, by 2.9 amu^½ Å in mass-weighted distance, and give 0.63 eV to phonons, so the emission peaks at 1.09 eV. Of that relaxation, 0.24 eV is the correction for the cell's size, mostly for the ions' polarisation beyond it. The motion and its forces are only those within the cell. By the forces that set off that motion, the phonons' mean energy is 76 meV, and so the Huang–Rhys factor is 8.3. That makes the band 0.52 eV wide at half its height in the cold, and 0.54 eV at 300 K. The two states' parabolas cross 0.47 eV up, which is the classical barrier to capture without light. Any error in HSE06's gap passes into these energies.", "At a charge of 0 the electron is loosely trapped. In our tests such ones came out up to 1.1 eV deeper than in HSE06, so that charge's energy and levels aren't settled. That charge may be the lowest in mid-gap, so the energy there isn't settled. A separate search, for the crystal's doping limits, found this defect lower, with a formation energy at the valence-band top of 1.04 eV at a charge of +2 and 9.78 eV at −3. So which charges are stable isn't settled, nor is any level or energy that this undercuts.", "These numbers aren't settled, and are only for information. The charges that came out stable are +1, 0 and −1. With the Fermi level at the valence-band top, the formation energy came out at 3.19 eV at a charge of 0 and 10.95 eV at −3. A localised carrier's energy is from an orbital of the distorted cell without it, and moves with its band edge from r²SCAN to HSE06. Counted from the valence-band top, the runs put the level (+1/0) at 1.72 eV and the level (0/−1) at 1.89 eV. In mid-gap the formation energy came out at 2.72 eV.", "Only the nearest neighbours are listed, so longer bonds may be left out. HSE06 often makes so wide a gap too narrow, by a few tenths of an eV or, in the widest, by over 2 eV, so levels may lie further from one edge or both than is given, and one just inside the true gap may be missed. The edges' error also passes into the formation energies of charged states, and of those with a shallow or localised carrier."]}, "run_times": {"this_property": ["Our DFT code, r²SCAN single point (26 atoms, 24 k-points): 23 s on 4 vCPUs (AMD EPYC).", "Our DFT code, HSE06 single point with band energies (26 atoms, 30 k-points, bands at 3 k-points): 4.0 min on 16 vCPUs (AMD EPYC).", "Our DFT code, r²SCAN single point with band energies (26 atoms, 50 k-points, bands at 4 k-points): 26 s on 16 vCPUs (Intel Xeon).", "Our DFT code, r²SCAN DFPT Γ-point phonons, permittivity and Born charges with their ground state (26 atoms, 32 k-points, further k-points of its own for the field's response): 2.4 min on 16 vCPUs (AMD EPYC).", "Our DFT code, r²SCAN DFPT Γ-point phonons with their ground state (26 atoms, 147 k-points): 4.1 min on 16 vCPUs (AMD EPYC).", "pydefect, finite-size charge corrections, 29 runs: 2 to 5 s each on 4 vCPUs, summing to 84 s.", "Its runs, timed or not, include those on the perfect crystal, and any on an element, but not those behind its hull of competing phases."]}}